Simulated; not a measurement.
{"formula": "Cd7ZnTe8", "space_group": "F-43m", "property": "quasiparticle band gap", "method": {"name": "G₀W₀ from r²SCAN, without phonons or spin–orbit coupling, but for the values that name the coupling", "program": "dft", "known_error": "In our tests on 16 semiconductors with heavy atoms, none an oxide, G₀W₀ from r²SCAN missed the measured band gap by 0.2 eV on average without spin–orbit coupling, and by 0.13 with it."}, "notes": ["Whether the gap is direct is left open, since the calculated cell is nearly 8 copies of a smaller one, whose bands it folds together.", "For the gap with spin–orbit coupling, each band edge is moved as the coupling moves it in r²SCAN.", "The DFT code gives the quasiparticle levels, and our own scripts extrapolate them in plane waves and k-points and interpolate them onto a denser mesh of k-points."], "caution": "The crystal's structure or ground state is in some doubt; see the notes after the results.", "values": {"band_gap_eV": 1.8, "gap_type": null, "least_direct_gap_eV": null, "numerical_error_eV": 0.06, "quasiparticle_weight_at_valence_top": 0.77, "quasiparticle_weight_at_conduction_bottom": 0.8, "gap_between_the_same_states_in_r²SCAN_eV": 1.23, "gap_between_the_same_states_with_bare_exchange_eV": 6.6, "band_gap_with_spin_orbit_eV": 1.54}, "structure": {"cell": {"a": 12.924}, "sites": [["Cd", "4a", 0, 0, 0], ["Cd", "24g", 0.0015, 0.25, 0.25], ["Zn", "4b", 0.5, 0.5, 0.5], ["Te", "16e", 0.3804, 0.3804, 0.3804], ["Te", "16e", 0.8749, 0.8749, 0.8749]], "relaxed_in": "r²SCAN+rVV10", "starting_structure": "an ordered model of a disordered alloy, made by putting other elements into a structure from the Materials Project or the Crystallography Open Database and relaxing it with the learned potential PET-OMat"}, "ground_state": {"method": "r²SCAN+rVV10", "program": "dft", "energy_above_hull_meV_per_atom": 7, "band_gap_eV": 1.19, "band_gap_with_spin_orbit_eV": 0.93, "magnetic_order": "none"}, "notes_on_the_results": {"notes": ["G₀W₀ starts from r²SCAN without rVV10, whose gap on this structure is 1.23 eV.", "On 27 k-points, with the screening and the empty bands cut off at 100 eV, G₀W₀'s gap is an unconverged 1.73 eV. Extrapolating the mesh, from 16 and 27 points, changes that by +0.03 eV. Extrapolating the basis, by runs with harder PAW files and cutoffs of up to 260 eV on a coarser mesh, and by a remainder that is fitted to higher cutoffs in small cells, changes it by +0.04 eV. The numerical error is about ±0.06 eV, mostly from the basis.", "The remaining notes are on the crystal's structure and ground state.", "The ground state's band edges weren't searched for again with spin–orbit coupling, so its gap with that may be too wide."]}, "run_times": {"this_property": ["G₀W₀@r²SCAN quasiparticle energies with their ground state, 3 runs (16 atoms): from 27 s (1 k-point, 2,741 bands, 165 eV screening cutoff) to 67 s (3×3×3 k-mesh, 1,365 bands, 100 eV screening cutoff) on 16 vCPUs (AMD EPYC), summing to 2.3 min.", "G₀W₀@r²SCAN quasiparticle energies with their ground state, 2 runs (16 atoms, 1 k-point): 18 s (1,365 bands, 100 eV screening cutoff) and 37 s (1,462 bands, 105 eV screening cutoff) on 4 vCPUs (AMD EPYC).", "G₀W₀@r²SCAN quasiparticle energies with their ground state (16 atoms, 1 k-point, 5,281 bands, 260 eV screening cutoff): 95 s on 60 vCPUs (Intel Xeon).", "r²SCAN+rVV10 single point with band energies (16 atoms, 16 k-points, bands at 4 k-points): 14 s on 4 vCPUs (AMD EPYC).", "r²SCAN single point, 2 runs (16 atoms): 9 s (16 k-points) and 15 s (4×4×4 k-mesh) on 4 vCPUs (AMD EPYC).", "r²SCAN single point with band energies, 2 runs (16 atoms, 16 k-points): 8 s (bands at 2 k-points) and 26 s (bands at 22 k-points) on 4 vCPUs (AMD EPYC).", "r²SCAN+SOC single point with band energies (16 atoms, 16 k-points, with a search for the band edges over many further k-points): 23 s on 16 vCPUs (AMD EPYC).", "Together these used 2.4 vCPU-hours."]}}